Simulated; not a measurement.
{"formula": "La3As2Se", "space_group": "P-3m1", "property": "optical response and colour of a metal", "method": {"name": "r²SCAN+rVV10", "program": "dft", "known_error": "In our tests on 21 metals, its reflectance near 633 nm missed the measured one by 4 percentage points in the median, but by 19 to 28 in copper, TiN and AuAl₂, and in an earlier test by 38 in VN."}, "notes": ["The spectrum is that of independent particles, without local fields or spin–orbit coupling. The free electrons' damping isn't calculated, but taken as 0.1 eV. The transitions between bands are smeared by 0.1 eV, and their lifetimes, which would smooth peaks and dips, are left out.", "A reflectance is a flat surface's at normal incidence, and the colour is that of its mirror reflection in daylight. They and ε are means over polarisations. The film is free-standing and has that mean ε, and the sunlight is AM1.5G. The sphere is far smaller than the wavelength, and a value for a range is a mean over photon energy.", "r²SCAN+rVV10 misplaces the f levels of La, so the transitions from or to them are unreliable.", "The lowest plasmon is taken as the first energy at which ε₁ rises through zero with an ε₂ under 2, or under 5 if that zero is sharp. The strongest peak of energy loss can lie far higher."], "caution": "The crystal's structure or ground state is in some doubt; see the notes after the results.", "values": {"unscreened_plasma_energy_of_free_electrons_eV": 3.56, "least_unscreened_plasma_energy_over_polarisations_eV": 3.28, "polarisation_of_plasmon_and_onset": "across c", "lowest_plasmon_eV": 1.2, "interband_onset_eV": null, "width_of_clear_window_above_plasmon_eV": 0.54, "reflectance_percent": {"450 nm": 29, "550 nm": 31, "633 nm": 28, "650 nm": 27}, "permittivity_at_633_nm": {"ε1": 9.4, "ε2": 3.4}, "interband_ε2": {"0.5 eV": 2.3, "0.75 eV": 0.51, "1 eV": 0.2, "1.25 eV": 0.12, "1.5 eV": 0.09, "2 eV": 3.6, "3 eV": 6.0, "5 eV": 7.5}, "colour_CIELAB": {"L*": 62, "a*": -3, "b*": 1, "C*": 3}, "sunlight_absorbed_by_an_opaque_piece_percent": 64, "daylight_through_a_10_nm_film_percent": 52, "width_of_hyperbolic_range_eV": 0.0, "absorption_of_a_small_sphere_in_water_um2_per_um3": {"400 to 700 nm": 8.8, "700 to 1350 nm": 14}, "mean_interband_ε2_from_800_to_2500_nm": 0.43}, "structure": {"cell": {"a": 4.344, "c": 10.655}, "sites": [["La", "1a", 0, 0, 0], ["La", "2d", "1/3", "2/3", 0.3259], ["As", "2d", "1/3", "2/3", 0.8311], ["Se", "1b", 0, 0, 0.5]], "relaxed_in": "r²SCAN+rVV10", "starting_structure": "a calculated one from the Open Quantum Materials Database"}, "ground_state": {"method": "r²SCAN+rVV10", "program": "dft", "energy_above_hull_meV_per_atom": 8, "magnetic_order": "none"}, "notes_on_the_results": {"notes": ["The free electrons' plasma energy is 3.56 eV (3.7 across c and 3.3 along c). The plasmon is given for light polarised across c, where the crystal conducts best. With the transitions between bands, the lowest plasmon lies at 1.20 eV, where that polarisation's ε₁ rises through zero and ε₂, with the free electrons' part, is 0.90. By axis, the lowest plasmons are: 1.20 eV across c and 1.23 eV along c.", "Up to 8 eV, the mean ε₂ of the transitions between bands has a local peak of 9.8 at 4.2 eV. For light polarised across c, the ε₂ of the transitions between bands is already over 1 at 0.3 eV, the lowest energy that is looked at, so no onset is given. But it falls under 1 higher up. Counting only energies below 5 eV, it stays there longest from 0.48 eV, and that stretch ends at 1.74 eV. It stays under 1 from the plasmon up to 1.74 eV, which is a clear window of 0.54 eV.", "Between 0.5 and 5 eV, a small sphere of it in water absorbs with its most prominent peak at 1.06 eV, where its cross-section for each volume is 82 μm² per μm³ and ε is −3.8 + 1.2i for the polarisation that absorbs most. The sphere's plasmon needs ε₁ near −3.5 and a small ε₂.", "The remaining notes are on the crystal's structure and ground state.", "The crystal lies 8 meV per atom above another structure of this formula, one from Alexandria in space group Immm."]}, "run_times": {"this_property": ["r²SCAN+rVV10 single point with independent-particle optics (6 atoms, 400 k-points, 125 bands, k·p interpolation between the k-points): 67 s on 4 vCPUs (AMD EPYC)."]}}